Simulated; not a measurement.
{"formula": "Sr3LaAu4", "space_group": "Im-3m", "property": "electric field gradients and quadrupole couplings", "method": {"name": "r²SCAN", "program": "dft", "known_error": "These runs use's own PAW data, which differ from the ground state's."}, "notes": ["The gradients are for atoms at rest. Vzz is the tensor's principal value of largest size. A coupling is the size of eQVzz/h, for the isotope's tabulated quadrupole moment Q (Stone, IAEA, INDC(NDS)-0833, 2021).", "Spin–orbit coupling is left out, which can move the gradients at and beside Au. In our tests it moved some heavy elements' by next to nothing, and Bi's in Bi₂Se₃ by over half."], "caution": "Some of these results are doubtful; see the notes after them.", "structure": {"cell": {"a": 7.575}, "sites": [["Sr", "6b", 0, 0.5, 0.5], ["La", "2a", 0, 0, 0], ["Au", "8c", 0.25, 0.25, 0.25]], "relaxed_in": "r²SCAN", "starting_structure": "a calculated one from the Alexandria database"}, "values": {"sites": {"Sr": {"Vzz_1e21_V_per_m2": -0.56, "asymmetry": 0.0, "isotope": "87Sr", "quadrupole_coupling_size_MHz": 4.1, "highest_NQR_line_MHz": 0.683}, "La": {"Vzz_1e21_V_per_m2": 0.0}, "Au": {"Vzz_1e21_V_per_m2": -2.82, "asymmetry": 0.0, "Vzz_axis": "along ⟨111⟩ (towards a neighbouring La)", "isotope": "197Au", "quadrupole_coupling_size_MHz": 37.3, "highest_NQR_line_MHz": 18.6}}}, "ground_state": {"method": "r²SCAN", "program": "dft", "energy_above_hull_meV_per_atom": 61, "magnetic_order": "none"}, "notes_on_the_results": {"notes": ["At Au, a coarser mesh of k-points changes the gradient by 7%.", "Among the atoms of Au, Vzz lies along 4 different directions.", "By Löwdin's projections in the DFT code, Au's d orbitals hold 9.67 electrons, and dxy + dx²−y² − (dxz + dyz)/2 − dz² is +0.03, with z along the axis of Vzz. These counts move charge from anions to cations, so they compare only between sites with like neighbours, and to about 0.03 electron. A positive imbalance makes Vzz more positive, but uneven p orbitals, which aren't counted, often outweigh it.", "The gradient at Au is less sure than the known error says. Those of linear gold(I) were 11 to 38% too small, and those of square-planar gold(III) up to 1.9 mm/s off, most of all where the measured one is near zero.", "At Sr, a coarser mesh of k-points may change the gradient by up to a quarter, or by 0.04 × 10²¹ V/m² where it is small."]}, "run_times": {"this_property": ["r²SCAN single point with electric field gradients (8 atoms, 13×13×13 k-mesh): 42 s on 4 vCPUs (Intel Xeon).", "r²SCAN single point with electric field gradients on a coarser k-mesh as a check (8 atoms, 10×10×10 k-mesh): 21 s on 4 vCPUs (Intel Xeon).", "r²SCAN single point (8 atoms, 8×8×8 k-mesh): 14 s on 4 vCPUs (AMD EPYC).", "Together these used 5.1 vCPU-minutes."]}}